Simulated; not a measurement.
{"series": "Scattering at the faces of Mo (bcc), with a thin quenched layer of Co", "what_changes": "the face", "about": "These values are gathered from the members' own records, and the series may have further members that aren't given here. A pair of members is compared in the methods that have both. The methods disagree on it if two put it in opposite orders, each by more than any stated margin, and it's otherwise too close to tell if one is within that margin. Signs are counted likewise. A percentage is null where the mean size is within the margin. Agreement between methods doesn't show that they're right.", "quantities": [{"quantity": "drift_lost", "methods_and_checks": ["Plane-wave PAW DFT in the DFT code gave the probabilities with which the face reflects each Bloch state at the Fermi level of a half-infinite crystal into each other one. Boltzmann's equation then gave what that costs a current along the face, with the crystal's own band velocities and one mean free path for all states. Nothing is fitted. Structures were relaxed in r²SCAN (with rVV10 under a sheet), in cells about 1 nm wide, but for steps and ordered layers. A learned potential first relaxed any defects and roughness, and annealed or melted any cover that was laid at random, which may have ordered. All methods share those structures. Faces and their endings were chosen by their geometry, and not by their energies. drift_lost is 0 for a face that keeps every electron's velocity along it, and 1 for a diffuse one, and it passes 1 where electrons are turned back. One minus it is the specularity that gives a thick film the same resistivity under Fuchs' boundary condition on this crystal's own Fermi surface. That isn't the one that the free-electron formula would fit, nor the share that keeps its wavevector. The added resistivity times the thickness is for one such face on a film that is much thicker than the mean free path, and doesn't depend on that path. Both are means over the current's directions in the face, unless one is named. A point defect's cross-section is the rise in drift_lost over the flat bare face's, times the area for each defect. The atoms are frozen. Left out are roughness on scales beyond the cell, any conduction by surface states or by a covering layer itself, collisions while an electron lingers at the face, and a thin film's own quantised bands. This method missed its lab check. The main method differed from 14 measured rises in resistivity of thin single-crystal films, of 6 elemental metals, by a factor of 1.8 on average (all too low), with a guessed roughness or cover and the other face diffuse. In the one magnet it was over fourfold too low. It differed from 12 measured effects of covering or roughening a face by a factor of 2.0 on average, and on differences between one metal's covers did hardly better than predicting none. Nearly all of those measurements are from one laboratory. No compound has a firm check. Earlier calculations of scattering at faces missed too. For adsorbates in eight small cells, a cutoff of 570 eV, a thicker slab and a denser self-consistent mesh each moved drift_lost by at most 1.5%, four times the summed k-points by at most 3% (but one bare face's by 7%), and a deeper and finer relaxation by at most 6%. Cells 1.5 times as wide moved it by at most 3% for four rough faces and by +13% for an oxidised one, and raised four lone adsorbates' cross-sections by 0 to 23%. A smearing of 0.2 eV can itself change a face's reflections. Quantum wave packets, in tight-binding models fitted to DFT, were run on wide unrelaxed films 4 to 10 nm thick, with a lifetime of 15 fs. Their rise over the bulk's resistivity was the following multiple of this model's for the same finite film: 1.07 to 1.4 for rough Cu(111) and Cu(100), 1.4 to 1.6 for rough Rh(111), 1.6 to 2.4 for rough Mo(100), 0.8 to 0.9 for flat Cu(111), 1.2 to 1.3 for flat Rh(111), and 1.6 to 1.9 for flat Mo(100). On flat Cu(100) they gave a rise of 2 to 4%, where this model gives under 0.5%."], "members": [{"member": "Mo(110)"}, {"member": "Mo(100)"}, {"member": "Mo(211)"}]}, {"quantity": "one face's added resistivity times the film's thickness, in µΩ cm nm", "methods_and_checks": ["Plane-wave PAW DFT in the DFT code gave the probabilities with which the face reflects each Bloch state at the Fermi level of a half-infinite crystal into each other one. Boltzmann's equation then gave what that costs a current along the face, with the crystal's own band velocities and one mean free path for all states. Nothing is fitted. Structures were relaxed in r²SCAN (with rVV10 under a sheet), in cells about 1 nm wide, but for steps and ordered layers. A learned potential first relaxed any defects and roughness, and annealed or melted any cover that was laid at random, which may have ordered. All methods share those structures. Faces and their endings were chosen by their geometry, and not by their energies. drift_lost is 0 for a face that keeps every electron's velocity along it, and 1 for a diffuse one, and it passes 1 where electrons are turned back. One minus it is the specularity that gives a thick film the same resistivity under Fuchs' boundary condition on this crystal's own Fermi surface. That isn't the one that the free-electron formula would fit, nor the share that keeps its wavevector. The added resistivity times the thickness is for one such face on a film that is much thicker than the mean free path, and doesn't depend on that path. Both are means over the current's directions in the face, unless one is named. A point defect's cross-section is the rise in drift_lost over the flat bare face's, times the area for each defect. The atoms are frozen. Left out are roughness on scales beyond the cell, any conduction by surface states or by a covering layer itself, collisions while an electron lingers at the face, and a thin film's own quantised bands. This method missed its lab check. The main method differed from 14 measured rises in resistivity of thin single-crystal films, of 6 elemental metals, by a factor of 1.8 on average (all too low), with a guessed roughness or cover and the other face diffuse. In the one magnet it was over fourfold too low. It differed from 12 measured effects of covering or roughening a face by a factor of 2.0 on average, and on differences between one metal's covers did hardly better than predicting none. Nearly all of those measurements are from one laboratory. No compound has a firm check. Earlier calculations of scattering at faces missed too. For adsorbates in eight small cells, a cutoff of 570 eV, a thicker slab and a denser self-consistent mesh each moved drift_lost by at most 1.5%, four times the summed k-points by at most 3% (but one bare face's by 7%), and a deeper and finer relaxation by at most 6%. Cells 1.5 times as wide moved it by at most 3% for four rough faces and by +13% for an oxidised one, and raised four lone adsorbates' cross-sections by 0 to 23%. A smearing of 0.2 eV can itself change a face's reflections. Quantum wave packets, in tight-binding models fitted to DFT, were run on wide unrelaxed films 4 to 10 nm thick, with a lifetime of 15 fs. Their rise over the bulk's resistivity was the following multiple of this model's for the same finite film: 1.07 to 1.4 for rough Cu(111) and Cu(100), 1.4 to 1.6 for rough Rh(111), 1.6 to 2.4 for rough Mo(100), 0.8 to 0.9 for flat Cu(111), 1.2 to 1.3 for flat Rh(111), and 1.6 to 1.9 for flat Mo(100). On flat Cu(100) they gave a rise of 2 to 4%, where this model gives under 0.5%."], "members": [{"member": "Mo(110)"}, {"member": "Mo(100)"}, {"member": "Mo(211)"}]}]}